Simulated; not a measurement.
{"formula": "K2InAsCl6", "space_group": "R3", "property": "spin–orbit splittings at the band edges", "method": {"name": "r²SCAN with spin–orbit coupling", "program": "dft", "known_error": "In our tests on 11 semiconductors with no atom heavier than tellurium, r²SCAN's split-off energies were typically 5% under the measured ones (in Carrier and Wei, arXiv:cond-mat/0403409), while its gaps are usually too narrow, and its spin splittings have had only one test against measurement (Sakano et al., arXiv:1205.3005)."}, "notes": ["The bands, and so the gap, were made self-consistent with spin–orbit coupling, with no atom moved.", "The remaining notes are on the crystal's structure and ground state.", "The gap of a halide in r²SCAN+rVV10 is typically 25 to 35% too narrow, by our tests."], "caution": "The crystal's structure or ground state is in some doubt; see the notes after the results.", "values": {"r²SCAN_gap_without_the_coupling_eV": 1.24, "r²SCAN_gap_with_the_coupling_eV": 1.08, "valence_top_at": "Γ", "conduction_bottom_at": "Γ", "valence_spin_splitting_meV": 0, "valence_spin_splitting_coefficient_α_eV_Å": "under 0.05", "conduction_split_off_energy_eV": 0.28, "conduction_spin_splitting_meV": 0, "conduction_spin_splitting_coefficient_α_eV_Å": 0.21}, "structure": {"cell": {"a": 7.486, "c": 18.434}, "sites": [["K", "3a", 0, 0, 0], ["K", "3a", 0, 0, 0.494], ["In", "3a", 0, 0, 0.2193], ["As", "3a", 0, 0, 0.7143], ["Cl", "9b", 0.0341, 0.4291, 0.4548], ["Cl", "9b", 0.0899, 0.7222, 0.298]], "relaxed_in": "r²SCAN+rVV10", "starting_structure": "a guess, made by putting other elements into a known structure and scaling its cell"}, "ground_state": {"method": "r²SCAN+rVV10", "program": "dft", "energy_above_hull_meV_per_atom": 219, "magnetic_order": "none"}, "notes_on_the_results": {"notes": ["Without the coupling, the conduction edge at Γ has three levels within 134 meV. With it, the second pair of levels there lies 253 meV higher than the first, and the third 341 meV higher. That fits one threefold level which the crystal field has split, with a split-off energy of 279 meV, though the levels' orbitals weren't examined.", "Without the coupling, the valence edge isn't a threefold level that lies clear of the other bands, so it gets no split-off energy.", "Spins at the valence edge: the band's two branches lie within 1 meV of each other. Near Γ they have no splitting that is linear in k, or one with a coefficient under 0.05 eV Å. The fit gives about 0.026, which is too small to be resolved here.", "Spins at the conduction edge: the band's two branches lie within 1 meV of each other. Near Γ they part by 2αk, with a linear coefficient α of 0.21 eV Å across [0 0 1] and 0.13 along it. The spins mix Rashba's pattern with a radial one. Their component along any one axis makes up at most 79% of their squared length, with each direction of k weighted by its splitting squared. But the spin–orbit field that splits the branches keeps less to one axis than the spins do, since they follow it more fully along some axes than along others. The field's share, which is the largest α² over the sum of α² along α's three principal axes, is 42%, and counts as the overall share. Rashba's pattern makes up 21% of the spins' squared length, with the same weights.", "The remaining notes are on the crystal's structure and ground state.", "The crystal's relaxation moved far from the starting structure."]}, "run_times": {"this_property": ["r²SCAN single point, 2 runs (10 atoms): 10 s (3×3×3 k-mesh) and 21 s (5×5×5 k-mesh) on 4 vCPUs (Intel Xeon).", "r²SCAN single point with band energies, 2 runs (10 atoms, 3×3×3 k-mesh): 12 s (bands at 3 k-points) and 22 s (bands at 40 k-points) on 4 vCPUs (Intel Xeon).", "r²SCAN+SOC single point with band energies (10 atoms, 3×3×3 k-mesh, with a search for the band edges over many further k-points): 25 s on 16 vCPUs (Intel Xeon).", "Together these used 11 vCPU-minutes."]}}